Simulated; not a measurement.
{"series": "Wet etching by NH₃, with 3 further water molecules: Si(SiH₃)–SiH₃, with OH or F on the centre", "what_changes": "the number of F groups on the centre", "about": "These values are gathered from the members' own records, and the series may have further members that aren't given here. A pair of members is compared in the methods that have both. The methods disagree on it if two put it in opposite orders, each by more than any stated margin, and it's otherwise too close to tell if one is within that margin. Signs are counted likewise. A percentage is null where the mean size is within the margin. Agreement between methods doesn't show that they're right.", "quantities": [{"quantity": "the free-energy barrier at 25 °C, in kJ/mol, as the largest rise from the separate reactants, their complex or an intermediate", "methods_and_checks": ["Each cluster is a free molecule, whose name gives the bond that breaks after a dash, or as atoms 1 and 2 of its SMILES, and one step's rate isn't a film's etch rate. The functionals' values are def2-TZVPD single points by PySCF 2.15.1, in SMD water unless another continuum is named, on B3LYP-D4's structures, which a learned potential proposed, and with B3LYP-D4's vibrations. Any CCSD(T) is Psi4 1.11's DLPNO, with MP2's correction to the basis limit and ωB97M-V's solvation. The separate reactants are the cluster alone, and the etchant with its waters, each at 1 mol/L but for water, which is pure. Every method's barrier is along the path whose top is the lowest found by ωB97M-V, though it may start from a minimum beside that path, and every method's highest free energy is on that same path, which needn't be the lowest by the other methods. These calculations missed their check against measurements. ωB97M-V's barriers are 13 kJ/mol (17%) off on average for molecules in water, and order 49 of 53 clearly different pairs rightly, but its differences are about as far off as the measured ones are large. Against films' etch rates it's 27 kJ/mol (30%) off for Si, Ge and their compounds, and 44 (54%) too low for metals' oxides. It orders only 24 of 35 clear pairs of films rightly, and wrongly makes nitride faster than silica in dilute HF, and Ge slower than Si in H₂O₂."], "members": [{"member": "Si(SiH₃)(OH)₂–SiH₃", "note": "Associative.", "ωB97M-V": 89.8, "PBE0-D3(BJ)": 88.8, "r²SCAN-D4": 89.6, "LC-ωPBE-D3(BJ)": 103.9, "CCSD(T)": 101.3, "ωB97M-V in C-PCM": 93.5}, {"member": "Si(SiH₃)F₂–SiH₃", "note": "Associative.", "ωB97M-V": 107.5, "PBE0-D3(BJ)": 106.4, "r²SCAN-D4": 105.5, "LC-ωPBE-D3(BJ)": 121.1, "CCSD(T)": 109.7, "ωB97M-V in C-PCM": 110.0}], "agreement": {"margin": 4.0, "all methods": {"on_each_member's_sign": {"agree": 2, "disagree": 0}, "on_each_pair's_order": {"agree": 1, "disagree": 0}}, "PBE0-D3(BJ) against ωB97M-V": {"on_each_member's_sign": {"agree": 2, "disagree": 0}, "on_each_pair's_order": {"agree": 1, "disagree": 0}, "mean_difference": -1.05, "mean_absolute_difference_as_percent_of_the_mean_size": 1.1, "mean_absolute_difference_in_changes_between_members_as_percent_of_their_mean_size": 0.6}, "r²SCAN-D4 against ωB97M-V": {"on_each_member's_sign": {"agree": 2, "disagree": 0}, "on_each_pair's_order": {"agree": 1, "disagree": 0}, "mean_difference": -1.1, "mean_absolute_difference_as_percent_of_the_mean_size": 1.1, "mean_absolute_difference_in_changes_between_members_as_percent_of_their_mean_size": 10.2}, "LC-ωPBE-D3(BJ) against ωB97M-V": {"on_each_member's_sign": {"agree": 2, "disagree": 0}, "on_each_pair's_order": {"agree": 1, "disagree": 0}, "mean_difference": 13.9, "mean_absolute_difference_as_percent_of_the_mean_size": 14.0, "mean_absolute_difference_in_changes_between_members_as_percent_of_their_mean_size": 2.8}, "CCSD(T) against ωB97M-V": {"on_each_member's_sign": {"agree": 2, "disagree": 0}, "on_each_pair's_order": {"agree": 1, "disagree": 0}, "mean_difference": 6.85, "mean_absolute_difference_as_percent_of_the_mean_size": 6.9, "mean_absolute_difference_in_changes_between_members_as_percent_of_their_mean_size": 52.5}, "ωB97M-V in C-PCM against ωB97M-V": {"on_each_member's_sign": {"agree": 2, "disagree": 0}, "on_each_pair's_order": {"agree": 1, "disagree": 0}, "mean_difference": 3.1, "mean_absolute_difference_as_percent_of_the_mean_size": 3.1, "mean_absolute_difference_in_changes_between_members_as_percent_of_their_mean_size": 6.8}}}, {"quantity": "the path's highest free energy above the separate reactants at 25 °C, in kJ/mol", "methods_and_checks": ["Each cluster is a free molecule, whose name gives the bond that breaks after a dash, or as atoms 1 and 2 of its SMILES, and one step's rate isn't a film's etch rate. The functionals' values are def2-TZVPD single points by PySCF 2.15.1, in SMD water unless another continuum is named, on B3LYP-D4's structures, which a learned potential proposed, and with B3LYP-D4's vibrations. Any CCSD(T) is Psi4 1.11's DLPNO, with MP2's correction to the basis limit and ωB97M-V's solvation. The separate reactants are the cluster alone, and the etchant with its waters, each at 1 mol/L but for water, which is pure. Every method's barrier is along the path whose top is the lowest found by ωB97M-V, though it may start from a minimum beside that path, and every method's highest free energy is on that same path, which needn't be the lowest by the other methods. These calculations missed their check against measurements. ωB97M-V's barriers are 13 kJ/mol (17%) off on average for molecules in water, and order 49 of 53 clearly different pairs rightly, but its differences are about as far off as the measured ones are large. Against films' etch rates it's 27 kJ/mol (30%) off for Si, Ge and their compounds, and 44 (54%) too low for metals' oxides. It orders only 24 of 35 clear pairs of films rightly, and wrongly makes nitride faster than silica in dilute HF, and Ge slower than Si in H₂O₂."], "members": [{"member": "Si(SiH₃)(OH)₂–SiH₃", "ωB97M-V": 89.8, "PBE0-D3(BJ)": 88.8, "r²SCAN-D4": 89.6, "LC-ωPBE-D3(BJ)": 103.9, "CCSD(T)": 101.3, "ωB97M-V in C-PCM": 93.5}, {"member": "Si(SiH₃)F₂–SiH₃", "ωB97M-V": 90.9, "PBE0-D3(BJ)": 92.5, "r²SCAN-D4": 87.0, "LC-ωPBE-D3(BJ)": 103.3, "CCSD(T)": 107.1, "ωB97M-V in C-PCM": 97.1}], "agreement": {"margin": 4.0, "all methods": {"on_each_member's_sign": {"agree": 2, "disagree": 0}, "on_each_pair's_order": {"agree": 0, "disagree": 0, "too_close_to_tell": 1}}, "PBE0-D3(BJ) against ωB97M-V": {"on_each_member's_sign": {"agree": 2, "disagree": 0}, "on_each_pair's_order": {"agree": 0, "disagree": 0, "too_close_to_tell": 1}, "mean_difference": 0.3, "mean_absolute_difference_as_percent_of_the_mean_size": 1.4, "mean_absolute_difference_in_changes_between_members_as_percent_of_their_mean_size": null}, "r²SCAN-D4 against ωB97M-V": {"on_each_member's_sign": {"agree": 2, "disagree": 0}, "on_each_pair's_order": {"agree": 0, "disagree": 0, "too_close_to_tell": 1}, "mean_difference": -2.05, "mean_absolute_difference_as_percent_of_the_mean_size": 2.3, "mean_absolute_difference_in_changes_between_members_as_percent_of_their_mean_size": null}, "LC-ωPBE-D3(BJ) against ωB97M-V": {"on_each_member's_sign": {"agree": 2, "disagree": 0}, "on_each_pair's_order": {"agree": 0, "disagree": 0, "too_close_to_tell": 1}, "mean_difference": 13.2, "mean_absolute_difference_as_percent_of_the_mean_size": 14.7, "mean_absolute_difference_in_changes_between_members_as_percent_of_their_mean_size": null}, "CCSD(T) against ωB97M-V": {"on_each_member's_sign": {"agree": 2, "disagree": 0}, "on_each_pair's_order": {"agree": 0, "disagree": 0, "too_close_to_tell": 1}, "mean_difference": 13.8, "mean_absolute_difference_as_percent_of_the_mean_size": 15.3, "mean_absolute_difference_in_changes_between_members_as_percent_of_their_mean_size": null}, "ωB97M-V in C-PCM against ωB97M-V": {"on_each_member's_sign": {"agree": 2, "disagree": 0}, "on_each_pair's_order": {"agree": 0, "disagree": 0, "too_close_to_tell": 1}, "mean_difference": 4.95, "mean_absolute_difference_as_percent_of_the_mean_size": 5.5, "mean_absolute_difference_in_changes_between_members_as_percent_of_their_mean_size": null}}}, {"quantity": "the free energy of the whole reaction with the neutral reagent, between separate molecules with no explicit water at 25 °C, in kJ/mol", "methods_and_checks": ["Each cluster is a free molecule, whose name gives the bond that breaks after a dash, or as atoms 1 and 2 of its SMILES, and one step's rate isn't a film's etch rate. The functionals' values are def2-TZVPD single points by PySCF 2.15.1, in SMD water unless another continuum is named, on B3LYP-D4's structures, which a learned potential proposed, and with B3LYP-D4's vibrations. Any CCSD(T) is Psi4 1.11's DLPNO, with MP2's correction to the basis limit and ωB97M-V's solvation. The separate reactants are the cluster alone, and the etchant with its waters, each at 1 mol/L but for water, which is pure.", "Against eight measured equilibria, ωB97M-V's net reactions are 28 kJ/mol (109%) too favourable for the four in which HF replaces a borate's OH, and 6 (47%) off on average for the rest."], "members": [{"member": "Si(SiH₃)(OH)₂–SiH₃", "ωB97M-V": -82.3, "PBE0-D3(BJ)": -64.5, "r²SCAN-D4": -75.5, "LC-ωPBE-D3(BJ)": -70.8, "CCSD(T)": -77.5, "ωB97M-V in C-PCM": -81.0}, {"member": "Si(SiH₃)F₂–SiH₃", "ωB97M-V": -93.8, "PBE0-D3(BJ)": -76.0, "r²SCAN-D4": -85.7, "LC-ωPBE-D3(BJ)": -84.1, "CCSD(T)": -89.4, "ωB97M-V in C-PCM": -92.3}], "agreement": {"margin": 4.0, "all methods": {"on_each_member's_sign": {"agree": 2, "disagree": 0}, "on_each_pair's_order": {"agree": 1, "disagree": 0}}, "PBE0-D3(BJ) against ωB97M-V": {"on_each_member's_sign": {"agree": 2, "disagree": 0}, "on_each_pair's_order": {"agree": 1, "disagree": 0}, "mean_difference": 17.8, "mean_absolute_difference_as_percent_of_the_mean_size": 20.2, "mean_absolute_difference_in_changes_between_members_as_percent_of_their_mean_size": 0.0}, "r²SCAN-D4 against ωB97M-V": {"on_each_member's_sign": {"agree": 2, "disagree": 0}, "on_each_pair's_order": {"agree": 1, "disagree": 0}, "mean_difference": 7.45, "mean_absolute_difference_as_percent_of_the_mean_size": 8.5, "mean_absolute_difference_in_changes_between_members_as_percent_of_their_mean_size": 11.3}, "LC-ωPBE-D3(BJ) against ωB97M-V": {"on_each_member's_sign": {"agree": 2, "disagree": 0}, "on_each_pair's_order": {"agree": 1, "disagree": 0}, "mean_difference": 10.6, "mean_absolute_difference_as_percent_of_the_mean_size": 12.0, "mean_absolute_difference_in_changes_between_members_as_percent_of_their_mean_size": 15.7}, "CCSD(T) against ωB97M-V": {"on_each_member's_sign": {"agree": 2, "disagree": 0}, "on_each_pair's_order": {"agree": 1, "disagree": 0}, "mean_difference": 4.6, "mean_absolute_difference_as_percent_of_the_mean_size": 5.2, "mean_absolute_difference_in_changes_between_members_as_percent_of_their_mean_size": 3.5}, "ωB97M-V in C-PCM against ωB97M-V": {"on_each_member's_sign": {"agree": 2, "disagree": 0}, "on_each_pair's_order": {"agree": 1, "disagree": 0}, "mean_difference": 1.4, "mean_absolute_difference_as_percent_of_the_mean_size": 1.6, "mean_absolute_difference_in_changes_between_members_as_percent_of_their_mean_size": 1.7}}}]}